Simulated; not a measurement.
{"material": "Pt(001) on MoN-ended MoN(11−20) (δ-MoN structure)", "family": "metal films on ceramics with which they would react", "design": {"metal": "Pt(001)", "substrate": "MoN(11-20):MoN"}, "interface": "Pt(001) on MoN-ended MoN(11−20) (δ-MoN structure)", "metal_structure": "fcc", "model": "A clean film on a clean face, at 0 K. It is strained to a common cell with at least six of its atoms to a layer, and never to a smaller one or a multiple of that, even where the two lattices match, so it usually meets the face at many different sites. The work of adhesion is the work to part them, or twice the metal's surface energy if that is less. The contact angle follows from it by the Young–Dupré equation.", "method": "r²SCAN+rVV10 with PAW at 450 eV, in the DFT code. The learned potential PET-MAD searched for the face's reconstruction and the film's placing, and DFT relaxed the lowest that it found, with the ceramic's lower half held and the film's outer layers rigid. There is no dipole correction. Each material's crystal and surface energy, and an insulator's band edges, were calculated once beforehand, and aren't among this design's timed runs.", "check_against_measurements": {"summary": "This method failed its check. On 45 pairs that would react, changes in the work of adhesion were 1.3 J/m² from those of liquid drops, mostly read at second hand, where 0.45 was allowed and predicting none gives 0.94. Under half of the large changes had the right sign. The drops' works were divided by 0.78, for temperature. A real drop lies on the products of its reaction, while this film lies on the unreacted crystal. The angle was not scored, and the height and any barrier are unchecked.", "properties": {}}, "warnings": ["This face's ending names its highest atoms, or an ionic crystal's highest cation, which needn't make up its whole outer plane."], "work_of_adhesion_J_per_m2": 4.07, "work_to_part_J_per_m2": 4.07, "work_to_part_before_sides_relax_J_per_m2": 4.77, "work_to_part_by_PET_MAD_J_per_m2": 3.33, "given_back_as_sides_relax_J_per_m2": {"film": 0.26, "ceramic": 0.45}, "contact_angle_degrees": 51, "metal_surface_energy_J_per_m2": 2.5, "ceramic_surface_energy_mean_of_both_faces_J_per_m2": 2.89, "first_layer_above_highest_ceramic_atom_angstrom": 1.95, "first_layer_to_nearest_ceramic_atom": {"Pt–Mo": {"least_angstrom": 2.62, "mean_angstrom": 2.76, "film_atoms": 14, "film_atoms_near_the_least": 12, "near_means_within_angstrom": 0.35}, "Pt–N": {"least_angstrom": 2.04, "mean_angstrom": 2.49, "film_atoms": 14, "film_atoms_near_the_least": 8, "near_means_within_angstrom": 0.35}}, "in_the_top_angstrom_of_a_cell_of_the_bare_face": "4 N and 4 Mo", "area_angstrom2": 111.6, "film_principal_strains": [0.0203, 0.0141], "angle_as_laid_between_film_shortest_in_plane_bond_and_face_shortest_repeat_degrees": 0.0, "k_mesh": [5, 2, 1], "crystals": ["MoN is indexed in P63mc, with a = 5.723 Å, c = 5.630 Å, as DFT relaxed it. It started from the Crystallography Open Database's entry 1532798, which PET-MAD relaxed first."], "structure_relaxed_by_PET_MAD": {"cell_angstrom": [[0.0, 5.63, 0.0], [-19.827, 0.0, 0.0], [0.0, 0.0, 27.135]], "elements": ["Mo", "Mo", "Mo", "Mo", "N", "N", "N", "N", "N", "N", "N", "N", "Mo", "Mo", "Mo", "Mo", "Mo", "Mo", "N", "N", "N", "N", "N", "N", "Mo", "Mo", "Mo", "Mo", "N", "N", "Mo", "Mo", "Mo", "Mo", "Mo", "Mo", "N", "N", "N", "N", "N", "N", "N", "N", "Mo", "Mo", "Mo", "Mo", "N", "N", "N", "N", "N", "N", "Mo", "Mo", "Mo", "Mo", "Mo", "Mo", "Mo", "Mo", "N", "N", "Mo", "Mo", "Mo", "Mo", "N", "N", "N", "N", "N", "N", "N", "N", "Mo", "Mo", "Mo", "Mo", "N", "N", "N", "N", "Mo", "Mo", "N", "N", "Mo", "Mo", "Mo", "Mo", "Mo", "Mo", "N", "N", "Pt", "Pt", "Pt", "Pt", "Pt", "Pt", "Pt", "Pt", "Pt", "Pt", "Pt", "Pt", "Pt", "Pt", "Pt", "Pt", "Pt", "Pt", "Pt", "Pt", "Pt", "Pt", "Pt", "Pt", "Pt", "Pt", "Pt", "Pt", "Pt", "Pt", "Pt", "Pt", "Pt", "Pt", "Pt", "Pt", "Pt", "Pt", "Pt", "Pt", "Pt", "Pt", "Pt", "Pt", "Pt", "Pt", "Pt", "Pt", "Pt", "Pt", "Pt", "Pt", "Pt", "Pt", "Pt", "Pt"], "positions_angstrom": [[-7.475, 2.851, 6.731], [-17.388, 2.851, 6.731], [-2.439, 0.038, 6.731], [-12.353, 0.038, 6.731], [-3.948, 1.352, 6.703], [-13.862, 1.352, 6.703], [-5.965, 4.166, 6.704], [-15.878, 4.166, 6.704], [-2.324, 4.293, 5.5], [-12.237, 4.293, 5.5], [-7.59, 1.477, 5.5], [-17.503, 1.477, 5.5], [-7.416, 0.028, 6.699], [-17.33, 0.028, 6.699], [-2.496, 2.845, 6.699], [-12.409, 2.845, 6.699], [-4.79, 2.734, 7.994], [-14.703, 2.734, 7.994], [-6.64, 1.51, 8.051], [-16.553, 1.51, 8.051], [-3.273, 4.325, 8.051], [-13.186, 4.325, 8.051], [-8.922, 4.244, 6.776], [-18.835, 4.244, 6.776], [-19.787, 0.001, 8.04], [-9.874, 0.001, 8.04], [-0.04, 2.817, 8.04], [-9.953, 2.817, 8.04], [-0.991, 1.43, 6.777], [-10.904, 1.43, 6.777], [-5.124, 5.549, 7.994], [-15.037, 5.549, 7.994], [-2.546, 2.806, 9.38], [-12.46, 2.806, 9.38], [-7.367, 5.621, 9.38], [-17.28, 5.621, 9.38], [-9.088, 1.361, 9.497], [-19.001, 1.361, 9.497], [-0.826, 4.176, 9.497], [-10.739, 4.176, 9.497], [-5.782, 4.176, 9.498], [-15.696, 4.176, 9.498], [-4.131, 1.361, 9.498], [-14.044, 1.361, 9.498], [-2.41, 5.621, 9.615], [-12.324, 5.621, 9.615], [-7.503, 2.806, 9.615], [-17.416, 2.806, 9.615], [-1.636, 1.516, 10.882], [-11.568, 1.51, 10.859], [-8.275, 4.331, 10.88], [-18.168, 4.325, 10.86], [-3.288, 4.209, 10.906], [-13.235, 4.204, 10.857], [-9.801, 2.816, 10.891], [-19.693, 2.822, 10.894], [-5.027, -0.021, 10.937], [-14.908, -0.024, 10.88], [-4.883, 2.794, 10.938], [-14.831, 2.792, 10.88], [-0.11, 5.629, 10.892], [-10.044, 5.636, 10.894], [-6.621, 1.394, 10.905], [-16.502, 1.39, 10.855], [-7.572, 2.862, 12.36], [-17.388, 2.821, 12.286], [-2.338, 0.046, 12.358], [-12.35, 0.007, 12.286], [-4.094, 1.34, 12.361], [-14.058, 1.343, 12.371], [-5.818, 4.154, 12.359], [-15.679, 4.156, 12.373], [-0.795, 4.163, 12.388], [-10.799, 4.159, 12.269], [-9.116, 1.351, 12.386], [-18.937, 1.345, 12.268], [-7.335, 5.647, 12.416], [-17.23, 5.649, 12.355], [-2.581, 2.837, 12.421], [-12.508, 2.833, 12.359], [-6.544, 1.507, 13.636], [-16.576, 1.483, 13.709], [-8.428, 4.303, 13.617], [-18.156, 4.258, 13.614], [-4.869, 2.811, 13.774], [-14.66, 2.919, 13.728], [-3.371, 4.322, 13.636], [-13.159, 4.296, 13.71], [0.087, 0.012, 13.727], [-10.09, -0.017, 13.77], [-19.643, 2.794, 13.78], [-9.996, 2.825, 13.726], [-5.048, -0.004, 13.773], [-15.078, 0.104, 13.726], [-1.478, 1.494, 13.619], [-11.58, 1.443, 13.617], [-34.622, 7.12, 15.949], [-31.812, 7.095, 15.618], [-28.951, 7.049, 15.805], [-26.272, 7.066, 15.684], [-23.497, 7.054, 15.769], [-20.773, 7.035, 15.725], [-37.614, 7.091, 15.431], [-34.789, 9.936, 15.947], [-31.777, 9.917, 15.432], [-28.814, 9.853, 15.732], [-26.083, 9.87, 15.765], [-23.309, 9.878, 15.682], [-20.628, 9.861, 15.801], [-37.595, 9.9, 15.616], [-36.22, 8.49, 17.731], [-33.174, 8.519, 17.731], [-30.412, 8.512, 17.684], [-27.58, 8.47, 17.758], [-24.785, 8.486, 17.756], [-21.993, 8.468, 17.755], [-19.16, 8.451, 17.681], [-36.237, 5.705, 17.732], [-33.191, 5.672, 17.73], [-30.423, 5.636, 17.68], [-27.588, 5.654, 17.757], [-24.797, 5.67, 17.755], [-22.0, 5.654, 17.757], [-19.171, 5.698, 17.679], [-34.703, 7.076, 19.672], [-31.87, 7.076, 19.672], [-29.038, 7.076, 19.672], [-26.206, 7.076, 19.672], [-23.373, 7.076, 19.672], [-20.541, 7.076, 19.672], [-37.535, 7.076, 19.672], [-34.703, 9.891, 19.672], [-31.87, 9.891, 19.672], [-29.038, 9.891, 19.672], [-26.206, 9.891, 19.672], [-23.373, 9.891, 19.672], [-20.541, 9.891, 19.672], [-37.535, 9.891, 19.672], [-36.119, 8.484, 21.635], [-33.286, 8.484, 21.635], [-30.454, 8.484, 21.635], [-27.622, 8.484, 21.635], [-24.789, 8.484, 21.635], [-21.957, 8.484, 21.635], [-19.125, 8.484, 21.635], [-36.119, 5.669, 21.635], [-33.286, 5.669, 21.635], [-30.454, 5.669, 21.635], [-27.622, 5.669, 21.635], [-24.789, 5.669, 21.635], [-21.957, 5.669, 21.635], [-19.125, 5.669, 21.635]]}, "structure_relaxed_by_DFT": {"cell_angstrom": [[0.0, 5.63, 0.0], [-19.827, 0.0, 0.0], [0.0, 0.0, 27.135]], "elements": ["Mo", "Mo", "Mo", "Mo", "N", "N", "N", "N", "N", "N", "N", "N", "Mo", "Mo", "Mo", "Mo", "Mo", "Mo", "N", "N", "N", "N", "N", "N", "Mo", "Mo", "Mo", "Mo", "N", "N", "Mo", "Mo", "Mo", "Mo", "Mo", "Mo", "N", "N", "N", "N", "N", "N", "N", "N", "Mo", "Mo", "Mo", "Mo", "N", "N", "N", "N", "N", "N", "Mo", "Mo", "Mo", "Mo", "Mo", "Mo", "Mo", "Mo", "N", "N", "Mo", "Mo", "Mo", "Mo", "N", "N", "N", "N", "N", "N", "N", "N", "Mo", "Mo", "Mo", "Mo", "N", "N", "N", "N", "Mo", "Mo", "N", "N", "Mo", "Mo", "Mo", "Mo", "Mo", "Mo", "N", "N", "Pt", "Pt", "Pt", "Pt", "Pt", "Pt", "Pt", "Pt", "Pt", "Pt", "Pt", "Pt", "Pt", "Pt", "Pt", "Pt", "Pt", "Pt", "Pt", "Pt", "Pt", "Pt", "Pt", "Pt", "Pt", "Pt", "Pt", "Pt", "Pt", "Pt", "Pt", "Pt", "Pt", "Pt", "Pt", "Pt", "Pt", "Pt", "Pt", "Pt", "Pt", "Pt", "Pt", "Pt", "Pt", "Pt", "Pt", "Pt", "Pt", "Pt", "Pt", "Pt", "Pt", "Pt", "Pt", "Pt"], "positions_angstrom": [[-7.475, 2.851, 6.731], [-17.388, 2.851, 6.731], [-2.439, 0.038, 6.731], [-12.353, 0.038, 6.731], [-3.948, 1.352, 6.703], [-13.862, 1.352, 6.703], [-5.965, 4.166, 6.704], [-15.878, 4.166, 6.704], [-2.324, 4.293, 5.5], [-12.237, 4.293, 5.5], [-7.59, 1.477, 5.5], [-17.503, 1.477, 5.5], [-7.416, 0.028, 6.699], [-17.33, 0.028, 6.699], [-2.496, 2.845, 6.699], [-12.409, 2.845, 6.699], [-4.79, 2.734, 7.994], [-14.703, 2.734, 7.994], [-6.64, 1.51, 8.051], [-16.553, 1.51, 8.051], [-3.273, 4.325, 8.051], [-13.186, 4.325, 8.051], [-8.922, 4.244, 6.776], [-18.835, 4.244, 6.776], [-19.787, 0.001, 8.04], [-9.874, 0.001, 8.04], [-0.04, 2.817, 8.04], [-9.953, 2.817, 8.04], [-0.991, 1.43, 6.777], [-10.904, 1.43, 6.777], [-5.124, 5.549, 7.994], [-15.037, 5.549, 7.994], [-2.546, 2.806, 9.38], [-12.46, 2.806, 9.38], [-7.367, 5.621, 9.38], [-17.28, 5.621, 9.38], [-9.088, 1.361, 9.497], [-19.001, 1.361, 9.497], [-0.826, 4.176, 9.497], [-10.739, 4.176, 9.497], [-5.782, 4.176, 9.498], [-15.696, 4.176, 9.498], [-4.131, 1.361, 9.498], [-14.044, 1.361, 9.498], [-2.41, 5.621, 9.615], [-12.324, 5.621, 9.615], [-7.503, 2.806, 9.615], [-17.416, 2.806, 9.615], [-1.63, 1.515, 10.875], [-11.562, 1.517, 10.873], [-8.283, 4.33, 10.876], [-18.177, 4.332, 10.873], [-3.305, 4.194, 10.911], [-13.246, 4.201, 10.884], [-9.817, 2.817, 10.906], [-19.723, 2.818, 10.907], [-4.983, 0.017, 10.967], [-14.886, 0.012, 10.881], [-4.93, 2.832, 10.966], [-14.854, 2.827, 10.881], [-0.096, 5.632, 10.906], [-10.017, 5.633, 10.907], [-6.608, 1.379, 10.911], [-16.494, 1.386, 10.884], [-7.516, 2.83, 12.272], [-17.371, 2.818, 12.263], [-2.397, 0.016, 12.272], [-12.37, 0.003, 12.263], [-4.086, 1.361, 12.364], [-14.054, 1.361, 12.333], [-5.828, 4.175, 12.364], [-15.686, 4.175, 12.334], [-0.813, 4.188, 12.384], [-10.8, 4.167, 12.268], [-9.1, 1.372, 12.382], [-18.94, 1.352, 12.267], [-7.374, 5.633, 12.4], [-17.246, 5.642, 12.366], [-2.539, 2.818, 12.401], [-12.494, 2.827, 12.365], [-6.536, 1.505, 13.618], [-16.558, 1.483, 13.699], [-8.424, 4.265, 13.608], [-18.151, 4.246, 13.621], [-4.84, 2.817, 13.728], [-14.693, 2.894, 13.652], [-3.378, 4.32, 13.617], [-13.182, 4.297, 13.699], [0.114, 0.009, 13.699], [-10.071, 0.003, 13.687], [-19.67, 2.813, 13.688], [-10.024, 2.82, 13.695], [-5.074, 0.002, 13.727], [-15.046, 0.079, 13.652], [-1.492, 1.45, 13.606], [-11.592, 1.432, 13.621], [-34.57, 7.133, 15.875], [-31.818, 7.093, 15.62], [-28.979, 7.056, 15.768], [-26.284, 7.085, 15.658], [-23.493, 7.059, 15.734], [-20.767, 7.052, 15.66], [-37.628, 7.106, 15.43], [-34.831, 9.947, 15.874], [-31.768, 9.92, 15.43], [-28.8, 9.867, 15.655], [-26.075, 9.874, 15.735], [-23.284, 9.9, 15.656], [-20.59, 9.87, 15.768], [-37.581, 9.908, 15.62], [-36.2, 8.474, 17.67], [-33.179, 8.52, 17.664], [-30.426, 8.521, 17.626], [-27.591, 8.474, 17.693], [-24.779, 8.483, 17.698], [-21.978, 8.472, 17.687], [-19.136, 8.446, 17.627], [-36.22, 5.705, 17.665], [-33.199, 5.659, 17.669], [-30.436, 5.631, 17.625], [-27.596, 5.656, 17.687], [-24.794, 5.669, 17.698], [-21.983, 5.658, 17.693], [-19.146, 5.705, 17.629], [-34.701, 7.074, 19.576], [-31.868, 7.074, 19.576], [-29.036, 7.074, 19.576], [-26.204, 7.074, 19.576], [-23.371, 7.074, 19.576], [-20.539, 7.074, 19.576], [-37.533, 7.074, 19.576], [-34.701, 9.889, 19.576], [-31.868, 9.889, 19.576], [-29.036, 9.889, 19.576], [-26.204, 9.889, 19.576], [-23.371, 9.889, 19.576], [-20.539, 9.889, 19.576], [-37.533, 9.889, 19.576], [-36.117, 8.482, 21.539], [-33.284, 8.482, 21.539], [-30.452, 8.482, 21.539], [-27.62, 8.482, 21.539], [-24.787, 8.482, 21.539], [-21.955, 8.482, 21.539], [-19.123, 8.482, 21.539], [-36.117, 5.667, 21.539], [-33.284, 5.667, 21.539], [-30.452, 5.667, 21.539], [-27.62, 5.667, 21.539], [-24.787, 5.667, 21.539], [-21.955, 5.667, 21.539], [-19.123, 5.667, 21.539]]}, "notes_on_the_results": {"warnings": ["By PET-MAD's energies of known phases, these two would react, by 0.04 eV an atom. This is their contact before any new phase has grown."]}, "run_times": ["search of a film's placings with PET-MAD (152 atoms): 98 s on 16 vCPUs (AMD EPYC).", "r²SCAN+rVV10 relaxation of a slab, 5 runs (56 to 152 atoms): 106 to 1,245 s each on 16 vCPUs (Intel Xeon)."]}